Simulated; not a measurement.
{"material": "amorphous SiO₂/largely crystalline HfO₂ with an oxide layer of 50% Pr and 50% Zr", "family": "dipole layers between amorphous silica and largely crystalline hafnia", "design": {"dopant": "Zr", "codopant": "Pr", "share": 50}, "added_cations_1e14_per_cm2": {"Pr": 3.63, "Zr": 3.63}, "method": "Learned potentials made this structure. NEP89 quenched the two films, and PET-MAD relaxed them, and then, with every mass set to 25 u, melted the middle of the stack at 5000 K, held it at 3200 K for 4.5 ps, cooled it to 1400 K in 9 ps and then to 100 K, and relaxed it. r²SCAN in our DFT code at 500 eV (PAW, Γ point, dipole correction) then relaxed it for up to 12 steps, towards 0.12 eV/Å. Atoms tagged 0 stayed where the potentials put them, and those tagged 2 moved as one body. The undoped stacks' and crystalline oxides' values were calculated beforehand in our DFT code, with the same PAW files. A threshold shift is the vacuum step of a blank, which is the same stack with a layer of HfO₂, less this stack's. The learned potential is poor for open 4f shells, so it melted La in place of Pr, and only the DFT relaxation tells the two apart. There Pr is trivalent, with its 4f electrons held in the core, so their levels are left out of the gap.", "check_against_measurements": "This method missed its check: for six elements, differences between mean shifts were 0.32 V off, where 0.25 was allowed and predicting no change gives 0.44. That supports a large change's direction, and not its size. The other quantities are unchecked. No measured shift was compared for Pr. No measured shift was compared for Zr.", "limits": "There is no silicon channel, gate metal or fixed charge, and the layer was put at the interface by hand. The potentials have no explicit long-range electrostatics. PET-MAD's energies favour large dipoles more than r²SCAN's do, so it probably exaggerates differences between layers. The slab's free faces can set its gap. The melt's height is fixed by an assumed volume for each oxide, which the added thickness mostly repeats.", "note": "This is one small glass. Its step scatters from glass to glass by 0.6 to 1.2 V, depending on the layer, so only the mean of many is a prediction. A state's shares are as our DFT code divides it among the atoms, and another division would give other shares.", "caution": "Some of these results are doubtful; see the notes after them.", "zero_of_the_shifts": "The blank only adds HfO₂ to HfO₂, which should shift nothing, yet its vacuum step lies 0.26 ± 0.05 V from that of the stack with no layer, for an unknown cause. So the zero of these shifts is unsure by about that much, and those from the blank were mostly more negative than the measured ones.", "threshold_shift_of_all_cells_V": {"mean": -0.477, "standard_error": 0.066, "cells": 127, "mean_from_the_stack_with_no_layer": -0.214}, "r2SCAN": {"vacuum_step_hafnia_less_silica_eV": -0.266, "slab_gap_eV": 3.671, "highest_filled_state_shares": {"O": 0.93, "Si": 0.0, "Hf": 0.01, "Zr": 0.0, "Pr": 0.05}, "lowest_empty_state_shares": {"O": 0.32, "Si": 0.03, "Hf": 0.01, "Zr": 0.62, "Pr": 0.03}, "threshold_shift_V": -1.556, "largest_force_left_eV_per_angstrom": 0.043, "dopants": {"Pr": {"effective_coordination_number": 4.17, "oxygen_bond_angstrom": 2.322, "share_of_its_oxygens_on_Si": 0.67, "share_of_its_oxygens_on_Hf": 0.33}, "Zr": {"effective_coordination_number": 5.37, "oxygen_bond_angstrom": 2.101, "share_of_its_oxygens_on_Si": 0.5, "share_of_its_oxygens_on_Hf": 0.5}}, "Si_O_Si_bridges": 39, "oxygens_on_one_Si": 18, "O_O_bonds": 0}, "structure_from_the_learned_potentials": {"cell_angstrom": [10.5, 10.5, 29.0], "elements": "O O Si O O O O O O Si Si Si Si O O Si O Si O O O Si Si O O Si O O Si O O O O Si O Si Si O O Si O O O O O O O O Si O O O Si O O O O Si Si Si Si O Si Si O O O O O Si O O Hf O O Hf O Hf Hf O O O Hf Hf O O Hf O Hf O Hf O O O Hf O Hf O O O O O Hf O O O O O O O O O O O O O O O O Hf O O Hf Hf O O O Hf O O Hf Hf O O O Hf O O Hf Hf O Hf Hf Hf O Zr Pr Pr O O O Pr Zr O O O Zr Pr O O O O O O O Zr", "tags": "1100100101001000111011101110101010011110011010010110010101100001001110102121212121212111222222121111122122221112111121111112112222112222122121221111111111111111111111", "positions_angstrom": [[8.333, 1.504, 11.585], [4.279, 8.655, 9.759], [0.344, 5.976, 6.046], [9.718, 9.804, 5.234], [6.676, 2.759, 9.938], [4.152, 6.838, 7.733], [7.251, 0.693, 5.119], [9.559, 4.018, 11.927], [0.529, 8.757, 7.353], [6.938, 1.342, 10.596], [0.458, 9.596, 8.725], [3.5, 6.407, 6.306], [4.242, 4.852, 16.755], [6.832, 5.11, 6.596], [0.654, 3.058, 7.777], [5.507, 4.121, 6.464], [7.023, 0.099, 9.554], [9.674, 8.485, 11.346], [7.47, 5.134, 8.938], [6.113, 8.684, 7.738], [1.949, 2.37, 10.022], [6.131, 4.161, 9.26], [10.242, 5.542, 12.212], [4.323, 5.068, 5.849], [0.381, 9.047, 12.311], [1.77, 8.922, 13.167], [0.503, 1.661, 12.022], [5.189, 3.599, 7.972], [0.672, 2.114, 9.03], [5.562, 2.706, 5.592], [9.877, 5.966, 13.715], [8.28, 10.356, 7.322], [5.996, 0.814, 11.808], [6.818, 10.139, 8.005], [4.544, 0.043, 5.202], [9.69, 2.48, 11.44], [2.071, 1.587, 11.487], [2.83, 0.205, 11.087], [9.781, 9.184, 9.837], [5.759, 1.071, 5.756], [3.595, 9.379, 7.353], [3.39, 6.2, 16.506], [5.174, 4.901, 10.284], [9.48, 6.137, 6.975], [2.374, 10.315, 13.798], [8.721, 3.647, 7.326], [3.735, 7.748, 5.344], [1.743, 8.997, 9.538], [0.486, 8.895, 5.719], [9.828, 2.449, 9.837], [1.335, 5.358, 12.11], [1.92, 6.02, 6.523], [4.563, 8.34, 8.157], [9.722, 6.835, 11.272], [1.916, 9.595, 5.274], [7.232, 4.788, 14.111], [0.292, 7.362, 5.149], [2.948, 9.156, 10.579], [5.688, 4.345, 14.322], [8.717, 0.44, 5.85], [3.476, 9.358, 5.724], [0.119, 4.393, 5.567], [10.071, 3.192, 6.561], [8.423, 0.41, 15.691], [9.642, 1.796, 5.849], [0.574, 0.648, 8.349], [2.813, 8.32, 11.996], [8.364, 1.315, 14.294], [5.334, 2.736, 14.151], [8.234, 5.179, 7.463], [8.309, 8.999, 12.129], [5.866, 0.78, 7.352], [6.634, 5.827, 22.355], [10.051, 3.003, 19.984], [4.886, 6.94, 22.064], [6.653, 6.85, 18.547], [6.633, 4.454, 23.827], [4.873, 3.928, 19.836], [1.387, 3.163, 23.455], [6.686, 8.258, 20.049], [3.136, 4.454, 23.826], [6.482, 0.306, 20.267], [8.386, 8.413, 23.451], [2.976, 2.011, 17.853], [1.388, 9.668, 21.868], [5.331, 10.302, 18.021], [8.349, 4.13, 19.729], [1.137, 2.844, 18.096], [3.134, 5.827, 22.352], [3.135, 9.704, 23.827], [10.135, 0.58, 22.351], [10.135, 4.456, 23.828], [3.136, 2.013, 23.881], [6.636, 7.263, 23.88], [1.561, 9.55, 19.643], [1.387, 4.418, 21.871], [10.012, 6.72, 18.376], [8.355, 7.938, 18.269], [4.849, 5.225, 18.255], [3.031, 3.04, 19.732], [4.956, 2.458, 18.259], [8.384, 4.418, 21.872], [8.386, 3.163, 23.454], [10.364, 8.27, 19.713], [10.136, 2.015, 23.879], [3.134, 7.263, 23.877], [4.886, 1.692, 22.064], [10.136, 7.266, 23.879], [6.681, 2.963, 20.008], [3.927, 8.926, 15.95], [1.597, 0.316, 17.917], [8.384, 9.668, 21.867], [8.41, 0.189, 18.55], [10.357, 0.304, 20.156], [7.031, 0.801, 16.465], [3.23, 0.265, 20.108], [8.385, 6.942, 22.063], [3.108, 5.527, 20.202], [6.616, 5.523, 20.173], [6.687, 1.4, 18.566], [1.309, 5.623, 18.256], [8.36, 2.701, 18.064], [5.803, 9.424, 16.253], [6.635, 0.577, 22.354], [8.305, 5.41, 18.113], [0.034, 3.845, 15.548], [10.135, 9.706, 23.82], [1.386, 8.413, 23.451], [4.885, 9.665, 21.87], [1.387, 1.695, 22.064], [8.516, 9.247, 19.833], [1.288, 4.171, 19.727], [4.886, 4.416, 21.869], [6.636, 2.013, 23.88], [6.636, 9.704, 23.826], [4.886, 8.411, 23.453], [3.04, 8.234, 20.057], [8.385, 1.694, 22.063], [3.135, 0.577, 22.355], [3.08, 6.816, 18.571], [1.385, 6.943, 22.062], [4.872, 9.366, 19.81], [10.134, 5.828, 22.355], [4.886, 3.162, 23.453], [10.032, 5.546, 20.158], [4.079, 1.185, 14.086], [1.285, 5.626, 15.358], [8.268, 7.039, 14.924], [6.525, 7.589, 16.444], [4.539, 5.184, 13.574], [5.598, 10.286, 14.244], [3.482, 4.76, 11.678], [2.183, 9.58, 16.102], [3.292, 1.022, 15.936], [1.779, 8.287, 17.748], [3.184, 3.651, 16.63], [10.108, 1.5, 18.472], [8.542, 3.467, 15.705], [3.063, 2.344, 12.512], [10.002, 6.756, 16.348], [1.516, 8.143, 14.575], [8.015, 9.45, 15.039], [9.796, 0.782, 16.403], [5.606, 4.592, 15.95], [4.85, 7.799, 18.425], [7.37, 0.019, 13.1]]}, "structure_after_r2SCAN": {"cell_angstrom": [10.5, 10.5, 29.0], "elements": "O O Si O O O O O O Si Si Si Si O O Si O Si O O O Si Si O O Si O O Si O O O O Si O Si Si O O Si O O O O O O O O Si O O O Si O O O O Si Si Si Si O Si Si O O O O O Si O O Hf O O Hf O Hf Hf O O O Hf Hf O O Hf O Hf O Hf O O O Hf O Hf O O O O O Hf O O O O O O O O O O O O O O O O Hf O O Hf Hf O O O Hf O O Hf Hf O O O Hf O O Hf Hf O Hf Hf Hf O Zr Pr Pr O O O Pr Zr O O O Zr Pr O O O O O O O Zr", "tags": "1100100101001000111011101110101010011110011010010110010101100001001110102121212121212111222222121111122122221112111121111112112222112222122121221111111111111111111111", "positions_angstrom": [[8.288, 1.49, 11.543], [4.29, 8.673, 9.743], [0.344, 5.976, 6.046], [9.718, 9.804, 5.234], [6.634, 2.797, 9.951], [4.152, 6.838, 7.733], [7.251, 0.693, 5.119], [9.526, 3.998, 11.829], [0.529, 8.757, 7.353], [6.892, 1.363, 10.573], [0.458, 9.596, 8.725], [3.5, 6.407, 6.306], [4.249, 4.644, 16.574], [6.832, 5.11, 6.596], [0.654, 3.058, 7.777], [5.507, 4.121, 6.464], [7.017, 0.119, 9.536], [9.65, 8.414, 11.259], [7.477, 5.143, 8.931], [6.113, 8.684, 7.738], [1.934, 2.356, 10.025], [6.118, 4.2, 9.254], [10.306, 5.493, 11.99], [4.323, 5.068, 5.849], [0.35, 8.956, 12.241], [1.743, 8.826, 13.088], [0.449, 1.602, 11.975], [5.189, 3.599, 7.972], [0.663, 2.109, 9.026], [5.562, 2.706, 5.592], [10.103, 5.968, 13.506], [8.28, 10.356, 7.322], [5.939, 0.792, 11.749], [6.818, 10.139, 8.005], [4.544, 0.043, 5.202], [9.648, 2.45, 11.396], [2.017, 1.528, 11.471], [2.795, 0.17, 11.047], [9.762, 9.182, 9.788], [5.759, 1.071, 5.756], [3.595, 9.379, 7.353], [3.404, 5.989, 16.315], [5.144, 4.984, 10.212], [9.48, 6.137, 6.975], [2.353, 10.219, 13.712], [8.721, 3.647, 7.326], [3.735, 7.748, 5.344], [1.74, 8.96, 9.503], [0.486, 8.895, 5.719], [9.795, 2.409, 9.793], [1.348, 5.249, 11.65], [1.92, 6.02, 6.523], [4.563, 8.34, 8.157], [9.696, 6.778, 11.092], [1.916, 9.595, 5.274], [7.278, 4.719, 14.008], [0.292, 7.362, 5.149], [2.937, 9.12, 10.548], [5.732, 4.229, 14.179], [8.717, 0.44, 5.85], [3.476, 9.358, 5.724], [0.119, 4.393, 5.567], [10.071, 3.192, 6.561], [8.442, 0.251, 15.549], [9.642, 1.796, 5.849], [0.574, 0.648, 8.349], [2.801, 8.256, 11.931], [8.34, 1.209, 14.188], [5.409, 2.615, 13.981], [8.234, 5.179, 7.463], [8.277, 8.889, 12.032], [5.866, 0.78, 7.352], [6.647, 5.548, 22.175], [10.072, 2.755, 19.819], [4.898, 6.661, 21.884], [6.65, 6.606, 18.359], [6.646, 4.175, 23.647], [4.9, 3.678, 19.658], [1.4, 2.884, 23.275], [6.681, 7.983, 19.879], [3.149, 4.175, 23.646], [6.528, 0.022, 20.091], [8.398, 8.134, 23.27], [2.982, 1.815, 17.692], [1.401, 9.39, 21.688], [5.376, 10.051, 17.865], [8.355, 3.872, 19.56], [1.143, 2.655, 17.912], [3.147, 5.548, 22.172], [3.148, 9.425, 23.647], [10.148, 0.301, 22.171], [10.148, 4.178, 23.647], [3.148, 1.734, 23.701], [6.648, 6.984, 23.7], [1.576, 9.31, 19.471], [1.4, 4.139, 21.691], [9.978, 6.486, 18.213], [8.341, 7.698, 18.122], [4.825, 4.988, 18.086], [3.037, 2.813, 19.553], [4.975, 2.228, 18.093], [8.396, 4.139, 21.692], [8.398, 2.884, 23.274], [10.375, 8.035, 19.512], [10.148, 1.736, 23.699], [3.147, 6.984, 23.697], [4.898, 1.413, 21.884], [10.148, 6.987, 23.698], [6.696, 2.693, 19.86], [3.966, 8.711, 15.766], [1.609, 0.128, 17.758], [8.396, 9.389, 21.687], [8.438, -0.044, 18.367], [10.371, 0.053, 19.979], [7.043, 0.624, 16.315], [3.251, 0.013, 19.934], [8.398, 6.664, 21.883], [3.092, 5.285, 20.015], [6.615, 5.251, 19.978], [6.698, 1.155, 18.414], [1.297, 5.426, 18.04], [8.368, 2.471, 17.919], [5.819, 9.206, 16.088], [6.648, 0.298, 22.174], [8.298, 5.149, 17.919], [-0.033, 3.698, 15.347], [10.147, 9.427, 23.64], [1.399, 8.134, 23.271], [4.898, 9.386, 21.69], [1.4, 1.416, 21.884], [8.508, 9.016, 19.653], [1.297, 3.951, 19.536], [4.899, 4.137, 21.689], [6.649, 1.734, 23.7], [6.649, 9.425, 23.646], [4.899, 8.132, 23.273], [3.052, 7.982, 19.887], [8.398, 1.415, 21.883], [3.148, 0.299, 22.175], [3.085, 6.59, 18.394], [1.398, 6.664, 21.882], [4.887, 9.096, 19.638], [10.147, 5.55, 22.175], [4.899, 2.883, 23.273], [10.032, 5.294, 19.972], [4.114, 1.073, 13.98], [1.243, 5.484, 15.304], [8.324, 6.91, 14.663], [6.579, 7.39, 16.244], [4.57, 5.061, 13.459], [5.596, 10.144, 14.108], [3.473, 4.537, 11.602], [2.23, 9.404, 15.966], [3.387, 0.819, 15.819], [1.836, 8.102, 17.581], [3.205, 3.435, 16.436], [10.139, 1.272, 18.308], [8.45, 3.303, 15.653], [3.016, 2.28, 12.49], [9.948, 6.607, 16.194], [1.52, 8.014, 14.474], [8.043, 9.308, 14.858], [9.82, 0.61, 16.245], [5.644, 4.399, 15.814], [4.858, 7.554, 18.23], [7.34, -0.074, 12.991]]}, "notes_on_the_results": {"known_limit": "Where our DFT code holds a lanthanide's 4f shell in the core, it uses pslibrary's PAW files with an added f projector. That projector was set by agreement with VASP, so a repeat in VASP isn't wholly independent. "}, "run_times": ["melt and quench of 2 cells with the learned potential PET-MAD, 64 runs (166 atoms): 2,256 to 5,454 s each on 4 vCPUs (AMD EPYC, Intel Xeon).", "r²SCAN relaxation in our DFT code, 128 runs (166 atoms): 138 to 1,035 s each on 16 vCPUs (AMD EPYC, Intel Xeon).", "HSE06 single point in our DFT code, 4 runs (166 atoms): 427 to 1,024 s each on 16 vCPUs (AMD EPYC, Intel Xeon)."]}